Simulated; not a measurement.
{"material": "amorphous Hf₇₁Al₂₉ oxide", "nominal_atomic_percent": {"Al": 10.16, "Hf": 24.87, "O": 64.97}, "how_its_cells_were_made": "The learned potential PET-MAD-S 1.6 cooled 6 melts of about 99 atoms (starting temperature 4200 to 4500 K) at 92 to 98 K/ps, with its pressure corrected to DFT's, to 45% of their starting temperature, and then to 300 K in a few ps. VASP, in r²SCAN+rVV10 without spin, then relaxed each glass's atoms and volume at 0 K. Springs kept the hot anions from pairing. So fast a quench leaves more disorder than a real glass has, and the composition may really crystallise or unmix.", "cell": "Number 5 of 6. One cell's values scatter about the glass's.", "atoms_in_the_cell": {"Al": 10, "Hf": 25, "O": 65}, "structure": {"method": "A learned potential's quench, last relaxed in r²SCAN+rVV10 by our DFT code.", "cubic_cell_side_angstrom": 10.682, "positions_angstrom": {"Al": [[6.22, 0.69, 6.22], [4.96, 4.46, 0.06], [5.86, 8.55, 2.54], [8.69, 8.71, 1.79], [8.51, 9.61, 4.82], [8.49, 3.51, 1.53], [6.22, 8.38, 5.76], [0.29, 6.73, 1.09], [3.09, 8.43, 1.67], [0.75, 3.98, 2.69]], "Hf": [[9.9, 9.26, 9.81], [5.95, 5.74, 8.28], [5.88, 2.87, 3.26], [7.76, 6.07, 3.75], [7.77, 3.24, 6.0], [0.26, 1.59, 5.0], [9.9, 4.59, 9.22], [2.82, 10.08, 9.43], [2.52, 6.78, 9.48], [8.55, 6.73, 6.95], [3.02, 3.09, 5.6], [2.93, 6.94, 6.29], [0.55, 8.99, 6.8], [9.22, 0.85, 2.54], [3.76, 9.87, 4.91], [4.67, 2.1, 8.64], [0.76, 7.5, 3.95], [7.96, 1.94, 9.19], [2.46, 1.03, 2.53], [7.75, 6.39, 0.29], [5.03, 0.61, 0.65], [4.31, 5.74, 3.2], [0.31, 4.78, 5.68], [0.56, 1.51, 8.25], [2.05, 3.81, 0.0]], "O": [[10.16, 8.88, 4.99], [9.09, 2.98, 7.89], [9.67, 10.14, 1.06], [1.13, 2.69, 6.68], [5.87, 9.73, 1.27], [4.29, 3.11, 7.04], [1.28, 3.29, 4.26], [5.72, 3.89, 9.16], [6.63, 7.43, 7.29], [3.41, 5.39, 0.01], [1.1, 5.09, 1.33], [0.24, 0.3, 6.55], [7.09, 4.89, 6.79], [7.79, 7.83, 5.04], [5.57, 9.23, 4.13], [3.15, 9.76, 2.87], [9.31, 0.52, 9.18], [3.89, 2.87, 10.43], [9.6, 8.33, 7.87], [2.87, 0.26, 0.59], [8.52, 3.43, 10.46], [1.62, 7.62, 2.08], [5.27, 4.34, 1.83], [0.46, 2.9, 9.74], [9.65, 3.17, 5.33], [3.94, 6.24, 8.04], [2.37, 4.93, 6.12], [2.87, 6.66, 4.22], [9.7, 5.83, 0.14], [9.85, 7.47, 2.41], [7.22, 9.96, 6.06], [8.05, 5.92, 8.92], [8.16, 9.8, 3.06], [4.55, 0.32, 6.36], [8.37, 8.28, 0.02], [0.85, 10.14, 8.83], [9.1, 0.75, 4.57], [2.23, 8.22, 7.94], [3.22, 8.39, 10.57], [9.12, 5.79, 5.21], [2.65, 1.13, 4.63], [0.61, 7.83, 10.33], [7.27, 7.53, 2.17], [4.66, 0.05, 9.29], [4.5, 7.47, 2.11], [10.06, 5.37, 7.43], [5.81, 6.32, 4.21], [5.89, 6.05, 10.35], [0.52, 0.75, 3.07], [7.27, 4.11, 4.17], [4.45, 8.24, 6.06], [0.43, 5.51, 3.74], [6.46, 1.91, 4.98], [4.56, 1.5, 2.44], [1.23, 5.26, 9.31], [0.82, 6.93, 6.02], [2.55, 1.34, 8.6], [7.95, 5.12, 1.91], [2.05, 8.91, 5.32], [6.71, 1.78, 7.54], [4.25, 3.84, 4.17], [1.95, 2.84, 1.78], [9.95, 2.98, 2.32], [6.32, 1.63, 10.27], [7.53, 2.11, 2.13]]}}, "density": {"method": "The volume that VASP's r²SCAN+rVV10 gave after the learned potential's quench.", "known_error": "It was 4% from the measured density (root mean square) in 45 oxide glasses and dense films.", "g_per_cm3": 7.86}, "thermal_conductivity": {"method": "Calculated by the harmonic theory of Allen and Feldman, in r²SCAN+rVV10 without spin, by our plane-wave PAW DFT code. That relaxed the cell's atoms again at its volume, to 0.003 eV/Å, and found its force constants by perturbation theory, at 500 eV and Γ. They were interpolated to 4×4×4 wavevectors, with the long-ranged forces of the Born charges. A mode's diffusivity sums its couplings to the others by the heat flux, and we gave that sum's delta function a Gaussian's standard deviation of 1.2 meV, which is four spacings of the lower half of the modes. The modes have Bose–Einstein statistics, and the structure is frozen at every temperature. Anharmonicity, the long free paths of sound waves, any electrons' heat and a film's interfaces are left out.", "known_error": "It usually reads low, and it failed its check on films. For about 55 bulk oxide glasses at room temperature, it gave a median 0.8 of the measured value, and 0.65 to 1.1 for eight in ten. About a quarter of those were measured as diffusivities, which we multiplied by our own heat capacities. For 19 oxide and nitride films the median was 0.8 too, but that range was 0.5 to 1.6, and it predicted the changes between one laboratory's films no better than assuming none. In–Zn and In–Ga–Zn oxides read 0.45 to 0.75, and no oxide of Hf or Zr could be checked. Other temperatures are nearly unchecked, and the cold values can be much lower still, as Si₃N₄'s was at 100 K.", "at_300_k_w_per_m_k": 0.832, "along_x_y_and_z_at_300_k_w_per_m_k": [0.884, 0.799, 0.813], "by_temperature_w_per_m_k": {"100 K": 0.378, "150 K": 0.538, "200 K": 0.665, "250 K": 0.761, "300 K": 0.832, "400 K": 0.923, "500 K": 0.975, "600 K": 1.01}}, "dielectric_response": {"method": "Perturbation theory in r²SCAN+rVV10 by our DFT code, on a shifted 2×2×2 mesh, with the ions' part from the harmonic modes at Γ. One soft mode can dominate that part in a cell.", "known_error": "These weren't themselves checked against measurements. In 356 oxide cells both constants were a median 2% above those of a method in VASP, whose static constant erred by about 25% against measured oxides. That one was 1.6 to 1.8 times too high for five of nine films with much La or Zr, and only 0.4 to 0.6 of the four highest measured constants, those of Nb₂O₅, SrTa₂O₆, LaLuO₃ and a bismuth borate.", "electronic_dielectric_constant": 3.9, "static_dielectric_constant": 15.0, "mean_born_charges_e": {"Al": 3.01, "Hf": 4.83, "O": -2.32}}, "run_times": ["r²SCAN+rVV10 relaxation, perturbation theory with a field and Allen–Feldman sums in our DFT code (100 atoms): 944 s on 16 vCPUs (AMD EPYC)."]}